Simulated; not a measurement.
{"formula": "Ti5CO2N2", "space_group": "R-3m", "property": "plasma frequency and Fermi velocity", "method": {"name": "r²SCAN", "program": "The DFT code and BoltzTraP2 26.3.1", "known_error": "In our tests on 28 metals, its plasma frequencies missed the measured ones by 13% in the median and were mostly too high, most of all in the magnets Fe and FeSn, at 1.7 and 2.6 times the measured."}, "notes": ["BoltzTraP2 interpolated the bands from 4807 irreducible k-points. The sums over the Fermi surface are at 300 K, without spin–orbit coupling. The plasma frequency is Drude's, unscreened. All electrons are taken to have one mean free path λ, which isn't calculated. Correlations that make electrons heavier are left out."], "caution": "The crystal's structure or ground state is in some doubt; see the notes after the results.", "values": {"plasma_frequency_eV": 5.3, "rms_fermi_velocity_1e5_m_per_s": 4.53, "resistivity_times_mean_free_path_1e-16_ohm_m2": 8.72, "lowest_plasma_frequency_eV": 2.94, "highest_plasma_frequency_eV": 6.15, "resistivity_times_mean_free_path_along_best_axis_1e-16_ohm_m2": 6.72, "resistivity_times_mean_free_path_along_worst_axis_1e-16_ohm_m2": 21.5}, "structure": {"cell": {"a": 3.004, "c": 37.45}, "sites": [["Ti", "3a", 0, 0, 0], ["Ti", "6c", 0, 0, 0.1974], ["Ti", "6c", 0, 0, 0.3965], ["C", "3b", 0, 0, 0.5], ["O", "6c", 0, 0, 0.0984], ["N", "6c", 0, 0, 0.3003]], "relaxed_in": "r²SCAN", "starting_structure": "a calculated one, made by putting other elements into a structure from the Materials Project or the Crystallography Open Database and relaxing it with the learned potential PET-OMat"}, "ground_state": {"method": "r²SCAN", "program": "dft", "energy_above_hull_meV_per_atom": 45, "magnetic_order": "none", "kind_of_order_is_decided_in_this_method": false}, "notes_on_the_results": {"notes": ["The plasma frequency is 6.15 eV in the ab plane and 2.94 along c, with a root mean square of 5.30. On their own k-mesh, these sums have 0.51 states per eV and atom at the Fermi level.", "The resistivity times λ is 6.72 × 10⁻¹⁶ Ω m² in the ab plane and 21.5 along c, with a harmonic mean of 8.72.", "The remaining notes are on the crystal's structure and ground state.", "The magnetic order is undecided, since the lowest states are too close to rank with confidence."]}, "run_times": {"this_property": ["r²SCAN single point with band energies (10 atoms, 578 k-points, bands at 72 k-points): 13 s on 4 vCPUs (AMD EPYC).", "r²SCAN single point with band energies, 10 runs (10 atoms, 578 k-points): from 7 s (bands at 228 k-points) to 26 s (bands at 1,602 k-points) on 16 vCPUs (AMD EPYC), summing to 2.7 min.", "BoltzTraP2, band interpolation and Boltzmann transport, 4 runs (10 atoms, 9 bands): from 7 s (72 irreducible k-points) to 25 s (1,633 irreducible k-points) on 4 vCPUs (AMD EPYC), summing to 53 s.", "BoltzTraP2, band interpolation and Boltzmann transport (10 atoms, 9 bands, 4,807 irreducible k-points): 2.0 min on 32 vCPUs (AMD EPYC).", "Together these used 1.8 vCPU-hours."]}}